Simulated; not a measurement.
{"formula": "NiPt2F11", "space_group": "Ibam", "property": "one free layer's structure and bands, and the energy to peel it off the crystal", "method": {"name": "r²SCAN+U+rVV10 (U = 2.4 eV on Ni)", "program": "dft", "known_error": "Layers with moments or a Hubbard U are all but untested against measurement, and in our tests of r²SCAN+rVV10 on others its exfoliation energies lay within the wide scatter of measurements for three crystals and 35% under the one measurement for a fourth, and of gapless layers only graphene has been compared, whose work function it put 0.3 eV too low."}, "notes": ["The layer's gap and levels depend on the Hubbard U, and on the program: in our tests on three such layers, two programs' gaps differed by 0.03 to 0.5 eV.", "The layer's values leave out spin–orbit coupling.", "The free layer keeps the order of spins that it has within the crystal, and no other was tried.", "The shortest contact between the crystal's layers is F–F.", "The layer was relaxed with about 14 Å of vacuum between its images, keeping its symmetry, and wasn't tested for distortions or unstable vibrations. Its cell is converged to about 0.3% by its stress, with any steps made between relaxations in fixed cells.", "The space group and the ground state are the bulk crystal's, as are the sizes of the errors in the later notes, though their warnings about the method hold for the layer too.", "The remaining notes are on the crystal's structure and ground state.", "r²SCAN+U+rVV10 can choose the wrong magnetic order, or give one to a crystal that really has none."], "caution": "Some of these results are doubtful; see the notes after them.", "values": {"exfoliation_energy_meV_per_Å2": 11.3, "exfoliation_energy_meV_per_atom": 33, "exfoliation_energy_without_relaxing_the_layer_meV_per_Å2": 47.4, "layer_band_gap_eV": 0.0, "layer_gap_of_one_spin_eV": 2.41, "layer_work_function_eV": 8.83, "layer_magnetic_order": "ferromagnetic", "layer_net_moment_μB_per_formula_unit": 3.0, "layer_thickness_between_outermost_nuclei_Å": 4.11, "layer_strain_when_freed_percent": {"least": -6.6, "greatest": 6.8}, "layer_spacing_in_the_crystal_Å": 4.43, "shortest_contact_between_layers_Å": 2.25}, "structure": {"free_layer": {"layer_group_in_its_standard_setting": "pmaa", "cell": {"a": 7.787, "b": 10.544, "gamma": 90.0}, "columns": ["element", "x", "y", "height_Å", "moment_within_its_sphere_μB"], "atoms": [["Ni", 0.0, 0.25, 0.0, 1.72], ["Ni", 0.0, 0.75, 0.0, 1.72], ["Pt", 0.2735, 0.0, -0.953, 0.19], ["Pt", 0.7265, 0.5, -0.953, 0.19], ["Pt", 0.2735, 0.5, 0.953, 0.19], ["Pt", 0.7265, 0.0, 0.953, 0.19], ["F", 0.3553, 0.1293, -2.054, 0.09], ["F", 0.3553, 0.8707, -2.054, 0.09], ["F", 0.6447, 0.3707, -2.054, 0.09], ["F", 0.6447, 0.6293, -2.054, 0.09], ["F", 0.0597, 0.0, -1.824, 0.01], ["F", 0.9403, 0.5, -1.824, 0.01], ["F", 0.1832, 0.3702, -0.27, 0.06], ["F", 0.1832, 0.6298, -0.27, 0.06], ["F", 0.8168, 0.1298, -0.27, 0.06], ["F", 0.8168, 0.8702, -0.27, 0.06], ["F", 0.5, 0.0, 0.0, 0.0], ["F", 0.5, 0.5, 0.0, 0.0], ["F", 0.1832, 0.1298, 0.27, 0.06], ["F", 0.1832, 0.8702, 0.27, 0.06], ["F", 0.8168, 0.3702, 0.27, 0.06], ["F", 0.8168, 0.6298, 0.27, 0.06], ["F", 0.0597, 0.5, 1.824, 0.01], ["F", 0.9403, 0.0, 1.824, 0.01], ["F", 0.3553, 0.3707, 2.054, 0.09], ["F", 0.3553, 0.6293, 2.054, 0.09], ["F", 0.6447, 0.1293, 2.054, 0.09], ["F", 0.6447, 0.8707, 2.054, 0.09]], "relaxed_in": "r²SCAN+U+rVV10 (U = 2.4 eV on Ni)"}, "bulk_crystal": {"cell": {"a": 8.341, "b": 8.86, "c": 9.875}, "sites": [["Ni", "4a", 0, 0, 0.25], ["Pt", "8j", 0.1789, 0.3469, 0], ["F", "4d", 0.5, 0, 0], ["F", "8j", 0.1706, 0.6965, 0], ["F", "16k", 0.0715, 0.2378, 0.1395], ["F", "16k", 0.1954, 0.0431, 0.3661]], "relaxed_in": "r²SCAN+U+rVV10 (U = 2.4 eV on Ni)", "starting_structure": "a calculated one from the Alexandria database"}}, "ground_state": {"method": "r²SCAN+U+rVV10", "program": "dft", "energy_above_hull_meV_per_atom": 161, "magnetic_order": "ferromagnetic", "kind_of_order_is_decided_in_this_method": false}, "notes_on_the_results": {"notes": ["The layer changes its shape when it's freed, with atoms moving by up to 1.2 Å.", "The crystal's layers may have a better stacking, from which peeling would take more, but the search for it didn't settle.", "The layer's bands touch or nearly do, so in this method any gap is under 0.05 eV.", "Those are one spin's bands, and the other spin has a gap.", "Its electrons with a Hubbard U keep the orbitals that they fill in the crystal.", "The remaining notes are on the crystal's structure and ground state.", "Started from a learned potential's guess instead, DFT relaxes the crystal into another form, with space group C2 and 14.02 Å³ per atom, which is 55 meV per atom lower, and which the energy above the hull doesn't count.", "The magnetic order is undecided, since the lowest states are too close to rank with confidence.", "The ground state's Fermi level lies about 0.2 eV below a gap of about 1.8 eV, with 2 holes between them for every 28 atoms.", "The crystal comes out as a metal with its U, which suits insulators: a U favours moments, and an order of charges or orbitals that would open a gap can be missed."]}, "run_times": {"this_property": ["r²SCAN+U+rVV10 single point, 5 runs (28 atoms, spin-polarised): from 2.1 min (42 k-points, cell with vacuum) to 5.3 min (630 k-points) on 16 vCPUs (AMD EPYC), summing to 17 min.", "r²SCAN+U+rVV10 relaxation in a fixed cell, 7 runs (28 atoms, 42 k-points, spin-polarised, cell with vacuum): from 2.6 min (5 steps) to 6.4 min (12 steps) on 16 vCPUs (AMD EPYC), summing to 26 min.", "r²SCAN+U+rVV10 single point with band energies, 2 runs (28 atoms, 42 k-points, spin-polarised, cell with vacuum): 4.3 min (bands at 20 k-points) and 4.4 min (bands at 59 k-points) on 16 vCPUs (AMD EPYC).", "Together these used 14 vCPU-hours."]}}